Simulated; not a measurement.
{"formula": "Ge3N4", "space_group": "Fd-3m", "property": "self-trapping of a carrier as a small polaron", "of": {"carrier": "hole"}, "method": {"name": "r²SCAN supercell at one k-point, searched from several distortions in PBEsol, with the carrier's self-interaction avoided by taking its energy from an orbital of the distorted, neutral cell and its forces from a run with a twentieth of it", "program": "VASP 6.6.1, with our DFT code for the permittivities", "known_error": "In 34 cases in oxides and halides, of which only three were free holes, it agreed with measurement on whether a carrier traps itself."}, "notes": ["A starting distortion around a single atom was calculated for N, and for no other element.", "The remaining notes are on the crystal's structure and ground state.", "The gap in r²SCAN is typically 20 to 30% too narrow, by our tests."], "caution": "The crystal's structure or ground state is in some doubt; see the notes after the results.", "values": {"trapping_energy_eV": 0.0}, "structure": {"origin_choice": 2, "cell": {"a": 8.215}, "sites": [["Ge", "8a", 0.125, 0.125, 0.125], ["Ge", "16d", 0.5, 0.5, 0.5], ["N", "32e", 0.2581, 0.2581, 0.2581]], "relaxed_in": "r²SCAN", "starting_structure": "a calculated one from the Materials Project"}, "ground_state": {"method": "r²SCAN", "program": "our DFT code", "energy_above_hull_meV_per_atom": 108, "magnetic_order": "none"}, "notes_on_the_results": {"notes": ["The supercell has 84 atoms, and its images lie 10.1 Å apart. In that cell, at one mean-value k-point, away from Γ, VASP relaxed one starting distortion with PBEsol, in which it never bound the hole, and then that one with r²SCAN. In r²SCAN, at that k-point, the undistorted cell's highest filled orbital is 87% on N and 13% on Ge, counting only what lies within spheres about the atoms.", "No self-trapped hole was found. From the likeliest starting structure it spread too far to count as localised in both functionals, even when the forces that it exerts on the atoms were artificially increased. So the trapping energy is given as 0. A large polaron, wider than the cell, isn't ruled out.", "The remaining notes are on the crystal's structure and ground state.", "The crystal lies 108 meV per atom above another structure of this formula, one from the Materials Project in space group P31c."]}, "run_times": {"this_property": ["Our DFT code, r²SCAN single point (14 atoms, 4×4×4 k-mesh): 5 s on 4 vCPUs (AMD EPYC).", "Our DFT code, r²SCAN DFPT Γ-point phonons, permittivity and Born charges with their ground state (14 atoms, 5×5×5 k-mesh, further k-points of its own for the field's response): 42 s on 4 vCPUs (AMD EPYC 9R45).", "pydefect, finite-size charge corrections, 2 runs: 2 to 3 s each on 4 vCPUs (AMD EPYC)."]}}